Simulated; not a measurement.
{"formula": "Ca3Al2As4", "space_group": "C2/c", "property": "point defect", "of": {"defect": "Ca on Al's site"}, "method": {"name": "HSE06 supercell at one k-point, with the atoms held where r²SCAN left them after a search in PBEsol, and corrected for its size", "program": "VASP 6.6.1, with our DFT code for the band gap and the permittivities, and pydefect 0.10.1 for the correction", "known_error": "This sort of defect wasn't checked systematically, but donors' levels deeper than 0.1 eV were 0.3 eV from measured ones on average, and anion vacancies' 0.5 eV."}, "notes": ["Charges from +1 to −1 were calculated, in a supercell of 54 atoms whose images lie 10.1 Å apart. There, at one mean-value k-point, away from Γ, VASP relaxed eight defect structures with PBEsol, and then, with r²SCAN, the best at each charge that the defect held. A relaxation stops, often at its first step in the second functional, once it is predicted to gain under 4 meV more in the first or 8 meV in the second, and that gain is counted. One that runs out of steps may have up to 50 meV left. The size correction (after Kumagai and Oba) uses a static permittivity of 14 to 24 by axis.", "Only the nearest neighbours are listed, so longer bonds may be left out.", "A shallow level's depth isn't the hybrid's own, since the model takes its mass and permittivity from the study in r²SCAN.", "The remaining notes are on the crystal's structure and ground state.", "The gap in r²SCAN is typically 20 to 30% too narrow, by our tests."], "caution": "Some of these results are doubtful; see the notes after them.", "values": {"host_band_gap_eV": 1.73, "stable_charges": [0, -1], "transition_levels": [{"charges": "0/-1", "above_valence_band_eV": 0.01, "below_conduction_band_eV": 1.72, "kind": "shallow acceptor"}]}, "structure": {"cell": {"a": 12.982, "b": 10.108, "c": 6.636, "beta": 90.79}, "sites": [["Ca", "4e", 0, 0.0988, 0.25], ["Ca", "8f", 0.1214, 0.372, 0.9758], ["Al", "8f", 0.2038, 0.1241, 0.5891], ["As", "8f", 0.1115, 0.3294, 0.4763], ["As", "8f", 0.1544, 0.088, 0.9381]], "relaxed_in": "r²SCAN", "starting_structure": "a calculated one from the Materials Project"}, "ground_state": {"method": "r²SCAN", "program": "our DFT code", "energy_above_hull_meV_per_atom": 0, "magnetic_order": "none"}, "notes_on_the_results": {"notes": ["VASP then ran HSE06 on two of the defect's structures and on the perfect cell, with the atoms held. Those are the states that were stable in r²SCAN or might become so, and the hybrid hasn't tested any other charge. The valence-band top is the perfect cell's highest level, moved by r²SCAN's step from its k-point to the true top, and the gap of 1.7 eV is HSE06's by our DFT code.", "As the Fermi level rises through the gap, the defect's charge goes from 0 to −1. (0/−1) is shallow: no deeper state of its hole was found, and a hydrogen-like model with a calculated band mass of 0.33 free-electron masses binds it by roughly 0.015 eV. No positive state was found to be stable in the gap.", "Counting from the valence-band top, the study from r²SCAN's energies, in the same gap, has (0/−1) shallow, about 0.015 eV from the valence-band top by a hydrogen-like model.", "At a charge of −1, it has 4 As at 2.71 to 2.75 Å and 1 Al at 3.06 Å, where Al had 4 As at 2.44 to 2.51 Å and 1 Al at 3.06 Å.", "In HSE06 some of the charge is in a band at a charge of 0, so that state is left out.", "These further numbers aren't settled. A state at a charge of 0 isn't counted, since some of the charge is in a band. If it is counted, then by HSE06's own states, at 0 and −1, (0/−1) lies 0.15 eV inside the valence band. The energy of so spread a hole depends on the cell. At its one k-point, the perfect crystal's highest filled level lies 0.36 eV below the valence-band top, and the hole gains up to 0.10 eV by exchange with itself.", "Another form of this crystal is 4 meV per atom lower, so this one may be unstable to a distortion that this supercell can't hold."]}, "run_times": {"this_property": ["Our DFT code, r²SCAN single point (18 atoms, 24 k-points): 9 s on 4 vCPUs (AMD EPYC).", "Our DFT code, HSE06 single point with band energies (18 atoms, 36 k-points, bands at 1 k-point): 2.3 min on 32 vCPUs (AMD EPYC).", "Our DFT code, r²SCAN single point with band energies (18 atoms, 50 k-points, bands at 4 k-points): 15 s on 4 vCPUs (AMD EPYC).", "Our DFT code, r²SCAN DFPT Γ-point phonons, permittivity and Born charges with their ground state (18 atoms, 54 k-points, further k-points of its own for the field's response): 3.0 min on 16 vCPUs (AMD EPYC).", "pydefect, finite-size charge corrections, 11 runs: 2 to 3 s each on 4 vCPUs (Intel Xeon), summing to 25 s.", "Its runs, timed or not, include those on the perfect crystal, and the semilocal search for the defect's structures."]}}